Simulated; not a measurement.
{"material": "amorphous Zn₆₁Sn₂₁In₁₈ oxide", "family": "amorphous oxide semiconductors", "design": {"base": "Zn", "second": "In", "second_percent": 18, "third": "Sn", "third_percent": 21, "fourth": null, "fourth_percent": 0}, "nominal_atomic_percent": {"In": 7.83, "O": 56.52, "Sn": 9.13, "Zn": 26.52}, "method": "One cell of this glass, which learned potentials quenched from the melt and DFT then relaxed. One cell's values scatter about the glass's. Springs kept the hot anions from pairing. So fast a quench leaves more disorder than a real glass has, and the composition may really crystallise or unmix. VASP then calculated the cells in r²SCAN+rVV10 at one k-point, without spin. A cell counts as relaxed if no force is over 0.15 eV/Å. A learned potential proposes how the ions follow a strain or a field, and directions in which it slides are pinned. That can leave one cell's modulus a fifth too high. The moduli are Voigt's averages, an upper bound. Neighbours are counted within 1.32 times the cation's usual distance to its three nearest anions, and their means are over the cations. The mean bond length averages each kind of bond's median. The formation energy is from the elements' crystals and molecules, whose runs had their own cutoff and k-meshes, with no correction. The electrons' responses are plain r²SCAN's. ε∞ is from our DFT code, by perturbation theory on a 3×3×3 mesh, with the cells as VASP had relaxed them. The ions' part of κ is VASP's, with Born charges from a finite field at one k-point. The spectrum is VASP's, of independent electrons on a 3×3×3 mesh, with the empty bands raised by HSE06's shift. Tauc's line is fitted where α is 30,000 to 200,000 per cm, and no gap is given where it ends well below the cells' lowest transitions. The index is at 633 nm, from our DFT code's ε∞, with that spectrum's dispersion.", "check_against_measurements": {"summary": "Against measurements on dense films and bulk glasses of oxides and oxynitrides, this method's mean error, and its root-mean-square error in a change, were: density 1% low and 5% (45 cases); Young's modulus 18% low and 21% (29 cases); index 1% high and 3% (34 cases); dielectric constant κ 3% low and 37% (76 cases); Tauc gap 13% low and 23% (31 cases, and 1 with no value). Over amorphous materials of all sorts, they were 1% high and 2% for 50 bond lengths, and 1% high and 13% for 53 coordination numbers. No formation energy or thermal conductivity was compared. Those cases had ε∞ from VASP's finite field at one k-point, so the index and κ with our DFT code's ε∞ haven't been compared with measurements.", "properties": {"density": {"bar": "met", "least_change_taken_as_resolved": "12%"}, "Young's modulus": {"bar": "missed, with an error in a change of 21% (23% among films), against a bar of 11% and 64% for predicting no change", "least_change_taken_as_resolved": "26%"}, "refractive index": {"bar": "missed, with an error in a change of 4.1% among films, against a bar of 3.5% and 19% for predicting no change", "least_change_taken_as_resolved": "7%"}, "dielectric constant κ": {"bar": "missed, with an error in a change of 37% (45% among films), against a bar of 15% and 90% for predicting no change", "least_change_taken_as_resolved": "57%"}, "mean bond length": {"bar": "missed, with an error in a change of 2.7% among films, against a bar of 2% and 22% for predicting no change", "least_change_taken_as_resolved": "4%"}, "mean coordination number": {"bar": "missed, with an error in a change of 13% (15% among films), against a bar of 10% and 69% for predicting no change", "least_change_taken_as_resolved": "17%"}}}, "atoms_in_the_cell": {"In": 8, "O": 56, "Sn": 9, "Zn": 26}, "density_g_per_cm3": 6.085, "youngs_modulus_gpa": 99.326, "mean_coordination": 4.791, "mean_bond_length_angstrom": 2.047, "formation_energy_ev_per_atom": -1.641, "static_dielectric_constant": 14.06, "refractive_index": 2.147, "bulk_modulus_gpa": 94.265, "shear_modulus_gpa": 37.499, "electronic_dielectric_constant": 4.323, "hse06_gap_between_levels_at_gamma_ev": 2.11, "failures": [], "structure_from_the_learned_potential": {"cubic_cell_side_angstrom": 10.795, "positions_angstrom": {"In": [[4.765, 7.618, 4.615], [8.506, 2.574, 8.832], [9.23, 7.686, 5.415], [3.095, 4.554, 5.228], [4.127, 9.993, 7.879], [10.781, 4.33, 3.789], [7.397, 5.685, 4.007], [3.137, 7.633, 10.308]], "O": [[3.875, 1.297, 3.373], [6.128, 5.185, 0.1], [2.903, 9.58, 9.453], [8.996, 0.494, 4.143], [1.905, 1.72, 0.954], [6.61, 3.373, 8.172], [5.633, 0.603, 8.06], [0.244, 8.37, 4.333], [7.408, 6.589, 5.942], [8.92, 1.178, 7.226], [5.504, 6.222, 3.253], [1.557, 5.86, 4.218], [2.889, 8.448, 3.962], [6.62, 0.975, 5.223], [0.959, 1.764, 6.684], [0.293, 9.949, 6.686], [3.521, 5.991, 9.038], [10.172, 1.176, 1.333], [3.9, 3.251, 8.989], [0.265, 4.209, 1.746], [2.11, 7.896, 6.79], [7.87, 0.911, 10.154], [2.689, 6.754, 1.468], [8.108, 5.645, 1.93], [8.089, 2.816, 2.606], [10.657, 7.134, 1.662], [1.215, 0.283, 4.244], [5.988, 2.498, 0.786], [10.35, 9.745, 9.333], [6.402, 6.17, 8.344], [10.599, 2.063, 9.212], [8.064, 8.139, 3.66], [10.255, 7.081, 7.169], [1.385, 9.529, 1.385], [1.587, 4.632, 6.833], [3.621, 4.15, 1.372], [7.063, 8.763, 9.04], [1.918, 3.206, 4.051], [5.505, 9.461, 4.243], [1.048, 7.486, 9.815], [3.238, 10.683, 6.036], [9.512, 5.804, 4.393], [7.035, 3.927, 5.14], [9.224, 4.292, 7.693], [8.963, 3.666, 10.737], [5.129, 7.593, 0.291], [8.859, 6.655, 10.184], [3.902, 2.705, 5.958], [6.917, 0.042, 2.338], [4.352, 5.964, 5.82], [7.888, 9.344, 6.09], [1.042, 4.344, 10.13], [9.918, 2.886, 5.024], [4.385, 0.672, 0.257], [8.914, 9.141, 0.81], [4.903, 8.405, 6.86]], "Sn": [[8.023, 2.327, 4.535], [0.177, 2.679, 0.256], [6.8, 7.046, 10.085], [7.422, 9.982, 4.115], [10.759, 8.657, 0.207], [2.352, 1.629, 5.279], [1.708, 9.345, 5.382], [1.447, 7.475, 2.924], [7.335, 3.906, 1.115]], "Zn": [[5.034, 2.456, 7.502], [4.735, 5.944, 1.525], [6.779, 7.957, 7.192], [10.757, 0.512, 8.142], [0.979, 6.356, 6.156], [4.135, 2.761, 0.042], [9.511, 5.958, 8.537], [0.588, 8.453, 8.095], [8.651, 7.618, 1.973], [3.795, 6.891, 7.4], [4.816, 0.368, 4.763], [5.271, 0.925, 2.014], [2.909, 2.667, 2.402], [5.991, 0.85, 10.054], [9.823, 5.453, 0.713], [10.236, 0.7, 5.616], [7.338, 4.822, 6.928], [10.737, 3.417, 6.868], [1.956, 5.037, 0.868], [2.625, 10.747, 0.251], [8.42, 9.887, 9.762], [7.302, 0.189, 7.017], [2.302, 4.39, 8.67], [0.697, 0.36, 2.398], [5.266, 4.72, 9.095], [8.335, 0.859, 1.417]]}}, "structure_relaxed_by_dft": {"cubic_cell_side_angstrom": 10.774, "positions_angstrom": {"In": [[5.038, 7.446, 4.695], [8.474, 2.556, 8.779], [9.105, 7.652, 5.358], [3.075, 4.573, 5.146], [4.095, 9.995, 7.893], [10.748, 4.346, 3.736], [7.368, 5.335, 3.994], [3.159, 7.616, 10.286]], "O": [[3.846, 1.258, 3.341], [6.146, 5.151, 0.095], [2.857, 9.573, 9.465], [8.985, 0.594, 4.189], [1.799, 1.664, 0.987], [6.556, 3.346, 8.335], [5.568, 0.639, 8.044], [0.302, 8.264, 4.412], [7.125, 6.71, 5.68], [8.631, 1.489, 6.87], [5.471, 5.957, 3.269], [1.553, 5.827, 4.137], [2.978, 8.376, 4.006], [6.476, 0.919, 5.141], [1.011, 1.794, 6.726], [0.363, 9.971, 6.711], [3.539, 5.958, 9.045], [10.016, 1.318, 1.487], [3.845, 3.223, 8.925], [0.269, 4.228, 1.704], [2.078, 7.875, 6.811], [7.876, 0.806, 9.968], [2.698, 6.722, 1.428], [8.086, 5.735, 1.855], [7.777, 3.335, 3.038], [10.654, 7.15, 1.694], [1.213, 0.263, 4.253], [6.047, 2.459, 0.754], [10.446, 9.732, 9.314], [6.468, 6.166, 8.323], [10.49, 1.916, 9.229], [8.282, 8.375, 3.595], [10.165, 7.092, 7.11], [1.364, 9.508, 1.431], [1.556, 4.686, 6.765], [3.597, 4.098, 1.303], [7.052, 8.719, 9.038], [1.902, 3.18, 4.003], [5.571, 9.306, 4.132], [1.051, 7.402, 9.788], [3.241, 10.664, 6.027], [9.42, 5.757, 4.428], [6.964, 3.865, 5.5], [9.226, 4.304, 7.742], [8.938, 3.632, 10.74], [5.148, 7.559, 0.291], [8.925, 6.707, 10.162], [3.87, 2.756, 5.927], [6.937, 0.088, 2.291], [4.326, 5.908, 5.887], [7.882, 9.374, 6.133], [0.997, 4.289, 10.042], [9.97, 2.949, 5.017], [4.367, 0.705, 0.258], [8.913, 9.181, 0.752], [4.878, 8.405, 6.902]], "Sn": [[8.025, 2.319, 4.867], [0.107, 2.67, 0.258], [6.844, 7.005, 10.104], [7.425, 10.067, 4.096], [10.766, 8.598, 0.21], [2.363, 1.636, 5.251], [1.758, 9.304, 5.37], [1.515, 7.494, 2.915], [7.34, 3.886, 1.165]], "Zn": [[5.05, 2.518, 7.416], [4.733, 5.899, 1.516], [6.764, 7.97, 7.2], [0.386, 0.511, 8.191], [0.911, 6.394, 6.035], [4.15, 2.747, 10.758], [9.662, 5.937, 8.572], [0.573, 8.396, 8.064], [8.612, 7.624, 1.959], [3.724, 6.894, 7.395], [4.715, 0.136, 4.644], [5.31, 1.004, 2.023], [2.884, 2.644, 2.367], [5.984, 0.893, 10.008], [9.802, 5.482, 0.736], [10.226, 0.652, 5.674], [7.317, 4.897, 7.064], [10.715, 3.47, 6.798], [1.944, 5.018, 0.788], [2.624, 10.722, 0.32], [8.509, 9.801, 9.516], [7.165, 0.205, 6.98], [2.284, 4.376, 8.582], [0.635, 0.421, 2.42], [5.232, 4.712, 9.104], [8.398, 0.416, 1.16]]}}, "run_times": ["r²SCAN response to a field in our DFT code, 4 runs (99 to 101 atoms): 27 to 36 s each on one H100."]}